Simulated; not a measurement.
{"step": "Si3H8* → SiH3SiH2SiH2* + H*", "covered_by": "Si*, 20 in the cell, or 12.6 a nm²", "face": "MnP-type RhSi(011)", "about": "Part of a network of reactions for the thermal atomic layer deposition of RhSi on itself. The slab was cut from the crystal at rev-vdW-DF2's lattice (a = 5.570, b = 3.107, c = 6.393 Å), and is 7.0 Å thick, with its lowest 50% of atoms held and Si outermost. In rev-vdW-DF2 it had the lowest surface energy of 38 endings of 9 low-index faces that aren't polar, each in its smallest cell, at chemical potentials midway between those of the film's equilibria with its two neighbouring solids. In rev-vdW-DF2's tests of this slab with Cl, CO and an adatom, a finer k-mesh than the energies' moved an energy of adsorption by up to 0.02 eV (1.2%), and more held layers by 0.05 eV (3.8%), where the percentages are of those energies' mean size. The film is taken to be this form of the crystal, though it may grow in another, or be amorphous.", "method": "Plane-wave PAW DFT in our DFT code. rev-vdW-DF2 made the structures and vibrations, from starts that learned potentials proposed, and r²SCAN+rVV10, optB88-vdW and RPBE are single points on those structures. optB88-vdW is close kin to rev-vdW-DF2, so their agreement shows little. RPBE has no dispersion, so it binds large fragments too weakly, to the slab and to each other. A star marks what is adsorbed. Energies are electronic, with no zero-point energy unless they say so. PET-MAD ran with D3 dispersion. The slab is Rh48Si48, with its lowest 48 atoms held, in a cell of 1.58 nm² by 27.5 Å, with a dipole correction. Its k-mesh is 2×2 shifted for structures and 2×2 shifted for energies, which are extrapolated from a Gaussian smearing of 0.2 eV. Each energy had a search for lower electronic states. rev-vdW-DF2's also tested for a magnet, and the other methods have spin only where it found one. In a bond or a structure the slab's atoms are marked (s) and the layer's (l), and z is from the slab's highest atom under the layer alone. Atoms count as bonded within 1.22 times the sum of their covalent radii plus 0.1 Å, and hollows of different stacking aren't told apart. Wavenumbers are with the slab held still, so by the reduced mass the stretch of a bond to one of its atoms is too low, by up to about half where that atom is much the lighter. The layer is held still too, so the stretch of a heavy atom's bond to one of its light atoms can be several times too low. The layer serves as the surface. Its atoms stay near their places in the lowest arrangement found in which all touch the slab, and none of the slab's moves by over about 1.8 Å. Each energy is taken against that layer alone. Whatever the equation names is added to the whole layer. Whether such a layer would form, or last at a process's temperature, isn't tested here. Each reactant and product is at its lowest found, in a cell of its own with the whole layer. But Si3H8* was sought by landing the free molecule, so a lower form may lie behind a barrier. A path may pass through such a form, and the values still count from the given one.", "the_layer_alone_in_rev-vdW-DF2": {"copies_by_their_bonds": {"Si to 2 Rh and 1 Si": 8, "Si to 1 Rh and 1 Si": 7, "Si to 1 Si": 3, "Si to 2 Rh": 1, "Si to 1 Rh and 2 Si": 1}, "contacts_of_bonding_length_between_copies": {"Si–Si": 27}}, "search": "The learned potential PET-MAD began 18 scans and 40 guesses with the bonds half made, and refined the lowest. DFT tried 3 of its lowest paths, and a lower one may exist. Moves between sites are taken to be faster than the step.", "known_errors": ["Against 15 barriers of small molecules on Ru, Rh, Ir and NiAl, derived from measurements (three are those of functionals that match molecular beams, one of them RPBE), the mean absolute error was 0.41 eV (46% of the mean size) in rev-vdW-DF2, 0.50 (55%) in r²SCAN+rVV10, 0.35 (39%) in optB88-vdW and 0.16 (18%) in RPBE. On average rev-vdW-DF2 put the 7 from the gas 0.56 eV (77%) too low, the 5 splittings on the surface 0.29 eV (31%) too low and the 3 recombinations 0.28 eV (22%) too high. In rev-vdW-DF2, 29 differences between them of over 0.2 eV (0.87 on average) were 58% off, and 86% had the right sign. So rev-vdW-DF2 missed our pass mark (0.2 eV and 25%, with differences under 50% off and 85% right in sign). RPBE met it. Trends between faces are barely tested. No measured case had a halogen, a precursor or a large ligand, or was on Mo or a silicide.", "That check is of clean faces. Among spectators only two values were checked, water's binding among O on Ru and CO's barrier to burning among O on Rh (with 0.44 of a layer, against the measured 0.5), and the mean absolute error was 0.18 eV (20% of the mean size) in rev-vdW-DF2, 0.33 (37%) in r²SCAN+rVV10, 0.18 (21%) in optB88-vdW and 0.27 (30%) in RPBE. These are too few for a pass.", "A lower arrangement may exist. A fragment that is no step's reactant has seldom had such a start.", "Of 161 random states and tops on covered faces, a search twice as long from another seed found one lower by over 0.1 eV for 29 (18%), by 1.12 eV at most, and only a higher one for 25. It found one for 1 of the 2 that had none.", "In 14 random cases with no spin in the narrower cells, VASP's r²SCAN+rVV10 gave the saddles' heights over their two ends within 0.008 eV of this program's on average (1.0% of their mean size), and 0.04 eV at worst."], "outcome": "The top is a saddle that was converged on DFT's forces, with a negative curvature along its mode. DFT relaxations from its two sides gave the structures before and after it. Those could stop at 0.05 eV/Å, so either may be a shelf and no true minimum.", "top_above_the_reactants_eV": {"covered": {"rev-vdW-DF2": 0.31, "r²SCAN+rVV10": 0.26, "optB88-vdW": 0.37, "RPBE": 0.38, "range": "0.12 eV, 36% of their mean size (0.11 eV without RPBE)"}, "clean": {"rev-vdW-DF2": 0.0, "r²SCAN+rVV10": 0.01, "optB88-vdW": 0.01, "RPBE": 0.01}}, "top_above_the_free_molecule_eV": {"covered": {"rev-vdW-DF2": -0.27, "r²SCAN+rVV10": -0.3, "optB88-vdW": -0.32, "RPBE": 0.72, "range": "1.04 eV, 258% of their mean size (0.05 eV without RPBE)", "signs": "differ, but only by RPBE's"}, "clean": {"rev-vdW-DF2": -1.11, "r²SCAN+rVV10": -1.34, "optB88-vdW": -0.87, "RPBE": 0.18}}, "top_above_the_products_eV": {"covered": {"rev-vdW-DF2": 1.07, "r²SCAN+rVV10": 1.23, "optB88-vdW": 1.1, "RPBE": 1.18, "range": "0.16 eV, 14% of their mean size (0.16 eV without RPBE)"}, "clean": {"rev-vdW-DF2": 1.18, "r²SCAN+rVV10": 1.25, "optB88-vdW": 1.18, "RPBE": 1.08}}, "reaction_energy_eV": {"covered": {"rev-vdW-DF2": -0.75, "r²SCAN+rVV10": -0.97, "optB88-vdW": -0.73, "RPBE": -0.8, "range": "0.24 eV, 30% of their mean size (0.24 eV without RPBE)", "signs": "agree"}, "clean": {"rev-vdW-DF2": -1.18, "r²SCAN+rVV10": -1.24, "optB88-vdW": -1.17, "RPBE": -1.07}}, "rise_of_the_top_from_the_clean_face_eV": {"rev-vdW-DF2": 0.84, "r²SCAN+rVV10": 1.04, "optB88-vdW": 0.55, "RPBE": 0.53, "range": "0.51 eV, 69% of their mean size (0.49 eV without RPBE)", "signs": "agree"}, "rates": {"about": "By transition-state theory, at kT/h over the highest in free energy of the top and the two sides, with no tunnelling, diffusion or count of equivalent paths. Where two fragments meet, a constant is per site, and is to be multiplied by both coverages. The adsorbate's atoms vibrate harmonically on a rigid slab, with imaginary modes and those under 50 cm⁻¹ raised to that, which understates the entropy of what is loosely bound. They leave out the layer's own vibrations and the entropy of its arrangements.", "°C": [200, 300, 400], "forward": {"rev-vdW-DF2_zero_point_change_to_the_top_eV": -0.07, "rev-vdW-DF2_prefactor_over_the_top_at_300_°C_per_s": "3.6e+11", "log10_rate_constant_per_s": {"rev-vdW-DF2": [9.0, 9.4, 9.8], "r²SCAN+rVV10": [9.6, 9.9, 10.2], "optB88-vdW": [8.3, 8.9, 9.3], "RPBE": [8.3, 8.9, 9.3], "range": [1.3, 1.0, 0.9], "range_without_RPBE": [1.3, 1.0, 0.9]}}, "backward": {"rev-vdW-DF2_zero_point_change_to_the_top_eV": -0.06, "rev-vdW-DF2_prefactor_over_the_top_at_300_°C_per_s": "2.8e+12", "log10_rate_constant_per_s": {"rev-vdW-DF2": [1.7, 3.6, 4.9], "r²SCAN+rVV10": [0.0, 2.2, 3.7], "optB88-vdW": [1.4, 3.3, 4.7], "RPBE": [0.5, 2.6, 4.1], "range": [1.7, 1.4, 1.2], "range_without_RPBE": [1.7, 1.4, 1.2]}}, "from_the_gas": {"about": "Of an ideal gas that is trapped at every collision, and then either leaves or takes this step, on 15 sites a nm².", "collisions_per_site_and_s_at_10_Pa": [8400.0, 7600.0, 7000.0], "log10_chance_per_collision": {"rev-vdW-DF2": [-1.8, -2.2, -2.5], "r²SCAN+rVV10": [-1.5, -2.0, -2.3], "optB88-vdW": [-1.3, -1.8, -2.1], "RPBE": [-12.3, -10.9, -9.9], "range": [11.0, 9.1, 7.8], "range_without_RPBE": [0.5, 0.4, 0.4]}}}, "in_rev-vdW-DF2": {"apart": {"Si3H8*": "no bond to the slab", "H*": "H to 1 Si", "SiH3SiH2SiH2*": "Si to 1 Si"}, "along_the_path": {"before": {"eV_against_the_top_on_the_structures_mesh": -0.27, "parting_Si1–H4_Å": 1.5, "bonded": "no bond to the slab"}, "top": {"eV_against_the_top_on_the_structures_mesh": 0.0, "parting_Si1–H4_Å": 1.68, "bonded": "Si to 1 Si; H to 1 Si"}, "after": {"eV_against_the_top_on_the_structures_mesh": -0.54, "parting_Si1–H4_Å": 2.91, "bonded": "Si to 1 Si; H to 1 Si"}}, "at_the_top": {"bonds_to_the_slab_Å": {"Si1–Si(l)": [2.72], "H4–Si(l)": [1.75]}, "own_bonds_Å": {"Si1–H2": 1.51, "Si1–H3": 1.51, "Si1–H4": 1.68, "Si1–Si5": 2.35, "Si5–H6": 1.5, "Si5–H7": 1.5, "Si5–Si8": 2.35, "Si8–H9": 1.49, "Si8–H10": 1.5, "Si8–H11": 1.5}, "bader_charge_e": -0.22, "bader_charges_e": {"Si1": 1.55, "Si5": 1.31, "Si8": 1.95}, "work_function_eV": {"the_layer_alone": 4.66, "with_it": 4.58}, "wavenumbers_cm-1": "218i 37 44 67 81 114 115 170 323 364 374 394 441 477 507 541 579 649 684 795 846 888 906 910 926 1259 2048 2060 2107 2118 2122 2144 2153", "structure_Å": "Si1 0.00 0.00 3.75; H2 -0.74 -1.22 4.25; H3 1.43 -0.27 4.14; H4 -0.79 -0.19 2.28; Si5 -0.80 1.97 4.75; H6 -1.94 2.49 3.93; H7 -1.33 1.70 6.13; Si8 0.95 3.54 4.88; H9 1.74 3.26 6.12; H10 1.86 3.41 3.70; H11 0.43 4.94 4.93; Si(l) 1.34 1.13 1.67; Si(l) -1.92 0.25 1.02"}}, "notes": ["Si3H8* is bound differently on the clean face (Si to 1 Rh and 1 Si; H to 1 Rh (×2); H to 1 Si (×2); Si to 1 Rh), so the two faces' values are of unlike states.", "Si3H8* is taken as it lands from the gas, with no full bond from its Si to the slab. A form with one may be much lower, and may be the one in which it lands on another face.", "The two faces' tops are bound in unlike ways, so their difference includes a change of path.", "In RPBE the reactant lies above the free molecule at this structure, so barriers and rates from that state mean little there."], "doubts": ["Some of these results are doubtful; see the notes after them."], "notes_on_the_results": {"doubts": ["In rev-vdW-DF2 3 of 5 starts of Si3H8* on the clean face didn't stay as they were. The lowest of those became SiH3SiHSiH3* + H*, 0.37 eV below the given state, which may be short-lived.", "On PET-MAD 14 of 48 starts of Si3H8* on the clean face broke up, so it may split as it lands. Its state is only the lowest that stayed whole."]}, "run_times": ["a search for a fragment's layers with the learned potential PET-MAD (132 atoms): 6,828 s on 16 vCPUs (AMD EPYC).", "anneals by molecular dynamics, and relaxations with a learned potential, and not DFT (116 atoms): 104 s on one shared H100.", "relaxations with a learned potential, and not DFT (116 atoms): 1 s on one shared H100.", "rev-vdW-DF2 relaxation of a slab in our DFT code, 4 runs (116 atoms): 104 to 206 s each on 16 vCPUs (AMD EPYC).", "rev-vdW-DF2 single point on a slab in our DFT code, with a search for lower electronic states, 4 runs (116 to 127 atoms): 54 to 609 s each on 16 vCPUs (AMD EPYC, Intel Xeon).", "a search for a fragment's poses with the learned potential PET-MAD (127 atoms): 954 s on 16 vCPUs (Intel Xeon).", "a search for a step's saddles with the learned potential PET-MAD (127 atoms): 1,234 s on 16 vCPUs (AMD EPYC).", "rev-vdW-DF2 search for a saddle and its ends in our DFT code, with the learned potential PET-MAD choosing the steps (127 atoms): 1,058 s on 16 vCPUs (AMD EPYC).", "r²SCAN+rVV10 single point on a slab in our DFT code, with a search for lower electronic states, 2 runs (116 to 127 atoms): 153 to 261 s each on 16 vCPUs (AMD EPYC, Intel Xeon).", "optB88-vdW single point on a slab in our DFT code, with a search for lower electronic states, 2 runs (116 to 127 atoms): 101 to 109 s each on 16 vCPUs (Intel Xeon).", "RPBE single point on a slab in our DFT code, with a search for lower electronic states, 2 runs (116 to 127 atoms): 56 to 118 s each on 16 vCPUs (Intel Xeon).", "rev-vdW-DF2 force constants of an adsorbate by finite differences in our DFT code, 2 runs (127 atoms): 765 to 2,427 s each on 16 vCPUs (AMD EPYC, Intel Xeon)."]}